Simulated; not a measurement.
{"formula": "Bi6ZrO8(PO4)2", "space_group": "C2", "property": "band gap under pressure", "method": {"name": "r²SCAN, from cells of slightly less and more volume with the shape and atoms relaxed, at 0 K", "program": "dft", "known_error": "In our tests of r²SCAN on nine mostly stiff crystals without moments, the gap's dE/d ln V was on average 1.0 eV from the measured one and its dE/dP 7 meV per GPa, though a soft crystal's error per GPa can be many times that."}, "notes": ["The slopes leave out spin–orbit coupling, which can change them.", "The remaining notes are on the crystal's structure and ground state.", "With spin–orbit coupling a gap in r²SCAN is usually too narrow, so it needn't be nearer the real one than the gap without."], "caution": "Some of these results are doubtful; see the notes after them.", "values": {"gap_slope_with_pressure_meV_per_GPa": -12.2, "gap_slope_with_log_volume_eV": 0.72, "least_direct_gap_slope_with_log_volume_eV": 0.72, "hydrostatic_bulk_modulus_GPa": 58.6}, "structure": {"cell": {"a": 15.544, "b": 5.476, "c": 11.421, "beta": 132.69}, "sites": [["Bi", "4c", 0.0088, 0, 0.35], ["Bi", "4c", 0.1649, 0.4969, 0.6778], ["Bi", "4c", 0.1795, 0.5591, 0.0169], ["Zr", "2a", 0, 0.9924, 0], ["P", "4c", 0.1341, 0.4889, 0.2798], ["O", "2b", 0, 0.2511, 0.5], ["O", "2b", 0, 0.7656, 0.5], ["O", "4c", 0.0508, 0.7039, 0.1678], ["O", "4c", 0.0708, 0.2521, 0.175], ["O", "4c", 0.1402, 0.474, 0.4174], ["O", "4c", 0.1463, 0.7383, 0.8187], ["O", "4c", 0.1473, 0.232, 0.8144], ["O", "4c", 0.153, 0.9319, 0.0577], ["O", "4c", 0.2501, 0.5139, 0.3198]], "relaxed_in": "r²SCAN", "starting_structure": "a guess, made by putting other elements into another crystal's structure, and relaxing or resizing it with learned potentials"}, "ground_state": {"method": "r²SCAN", "program": "dft", "energy_above_hull_meV_per_atom": 0, "band_gap_eV": 3.37, "band_gap_with_spin_orbit_eV": 3.03, "magnetic_order": "none"}, "notes_on_the_results": {"notes": ["With 2% less and more volume (steps of 0.02 in ln V), and the shape and atoms relaxed, the pressure changes by +1.31 and −1.04 GPa, which is a bulk modulus of 58.6 GPa. Each 1% of volume changes a by 0.50%, b by 0.26% and c by 0.19%, and the angles too.", "The r²SCAN gap changes by −14 meV when squeezed and by +14 meV when stretched, so dE/d ln V is 0.72 eV and dE/dP is −12.2 meV per GPa.", "The gap stays direct, so the least direct gap has nearly the same slope.", "A slope of under 1 eV in the volume is within the method's error, so even its sign is unsure.", "The remaining notes are on the crystal's structure and ground state.", "Without spin–orbit coupling, a wide gap in r²SCAN of an oxide of Bi is typically within about 10% of the measured edge of absorption."]}, "run_times": {"this_property": ["r²SCAN relaxation in a fixed cell, 7 runs (25 atoms, 144 k-points): from 53 s (7 steps) to 4.1 min (8 steps) on 16 vCPUs, summing to 14 min.", "r²SCAN single point with band energies, 3 runs (25 atoms, 24 k-points): from 21 s (bands at 26 k-points) to 25 s (bands at 50 k-points) on 16 vCPUs (Intel Xeon), summing to 68 s.", "Together these used 4.1 vCPU-hours."]}}